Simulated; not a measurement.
{"formula": "Nb3Au2", "space_group": "I4/mmm", "property": "electric field gradients and quadrupole couplings", "method": {"name": "r²SCAN", "program": "dft", "known_error": "These runs use's own PAW data, which differ from the ground state's."}, "notes": ["The gradients are for atoms at rest. Vzz is the tensor's principal value of largest size. A coupling is the size of eQVzz/h, for the isotope's tabulated quadrupole moment Q (Stone, IAEA, INDC(NDS)-0833, 2021). A site's number counts its element's sites in the structure's order.", "Spin–orbit coupling is left out, which can move the gradients at and beside Au. In our tests it moved some heavy elements' by next to nothing, and Bi's in Bi₂Se₃ by over half."], "caution": "Some of these results are doubtful; see the notes after them.", "values": {"sites": {"Nb1": {"Vzz_1e21_V_per_m2": 5.95, "asymmetry": 0.0, "isotope": "93Nb", "quadrupole_coupling_size_MHz": 46.0, "highest_NQR_line_MHz": 7.67}, "Nb2": {"Vzz_1e21_V_per_m2": 2.13, "asymmetry": 0.0, "isotope": "93Nb", "quadrupole_coupling_size_MHz": 16.5, "highest_NQR_line_MHz": 2.75}, "Au": {"Vzz_1e21_V_per_m2": -9.14, "asymmetry": 0.0, "Vzz_axis": "along c (towards a neighbouring Nb)", "isotope": "197Au", "quadrupole_coupling_size_MHz": 121, "highest_NQR_line_MHz": 60.4}}}, "structure": {"cell": {"a": 3.403, "c": 15.275}, "sites": [["Nb", "2a", 0, 0, 0], ["Nb", "4e", 0, 0, 0.3999], ["Au", "4e", 0, 0, 0.1995]], "relaxed_in": "r²SCAN", "starting_structure": "a measured one from the Crystallography Open Database"}, "ground_state": {"method": "r²SCAN", "program": "dft", "energy_above_hull_meV_per_atom": 0, "magnetic_order": "none"}, "notes_on_the_results": {"notes": ["By Löwdin's projections in the DFT code, Au's d orbitals hold 9.58 electrons, and dxy + dx²−y² − (dxz + dyz)/2 − dz² is +0.04, with z along the axis of Vzz. These counts move charge from anions to cations, so they compare only between sites with like neighbours, and to about 0.03 electron. A positive imbalance makes Vzz more positive, but uneven p orbitals, which aren't counted, often outweigh it.", "The gradient at Au is less sure than the known error says. Those of linear gold(I) were 11 to 38% too small, and those of square-planar gold(III) up to 1.9 mm/s off, most of all where the measured one is near zero.", "At Nb1 and Nb2, a coarser mesh of k-points may change the gradient by up to a quarter, or by 0.04 × 10²¹ V/m² where it is small."]}, "run_times": {"this_property": ["r²SCAN single point with electric field gradients (5 atoms, 4,608 k-points): 66 s on 4 vCPUs (Intel Xeon).", "r²SCAN single point with electric field gradients on a coarser k-mesh as a check (5 atoms, 2,352 k-points): 18 s on 4 vCPUs (Intel Xeon).", "r²SCAN single point (5 atoms, 1,125 k-points): 11 s on 4 vCPUs (AMD EPYC).", "Together these used 6.3 vCPU-minutes."]}}